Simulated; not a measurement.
{"fragment": "AlCl4", "formula": "AlCl4", "face": "θ-CuAl₂(101)", "about": "Part of a network of reactions for the thermal atomic layer deposition of CuAl2 on itself. The slab was cut from the crystal at rev-vdW-DF2's lattice (a = 6.044, c = 4.870 Å), and is 6.3 Å thick, with its lowest 42% of atoms held and Al and Cu outermost. In rev-vdW-DF2 its surface energy is 20% above that of the lowest face that was tried, (001), at chemical potentials midway between those of the film's equilibria with its two neighbouring solids. In rev-vdW-DF2's tests of this slab with Cl, CO and an adatom, a finer k-mesh than the energies' moved an energy of adsorption by up to 0.03 eV (2.5%), a wider cell (where the site was the same) by 0.01 eV (1.1%), and more held layers by 0.11 eV (10.4%), where the percentages are of those energies' mean size. By rev-vdW-DF2's static energies this ending would take up more Al even at the film's Al-poor limit, so a lone fragment here binds to a face that would probably be partly covered. The film is taken to be this form of the crystal, though it may grow in another, or be amorphous.", "method": "Plane-wave PAW DFT. rev-vdW-DF2 made the structures and vibrations, from starts that learned potentials proposed, and r²SCAN+rVV10, optB88-vdW and RPBE are single points on those structures. optB88-vdW is close kin to rev-vdW-DF2, so their agreement shows little, and RPBE has no dispersion, so it binds large fragments too weakly. A star marks what is adsorbed. Each fragment is alone in its cell on a clean face, where a film that grows is crowded and rough. Energies are electronic, with no zero-point energy unless they say so. The slab is Al48Cu24, with its lowest 30 atoms held, in a cell of 1.41 nm² by 25 Å, with a dipole correction. Its k-mesh is 2×2 shifted for structures and 3×3 shifted for energies, which are extrapolated from a Gaussian smearing of 0.2 eV. Each energy had a search for lower electronic states. rev-vdW-DF2's also tested for a magnet, and the other methods have spin only where it found one. Free molecules and solids were relaxed in rev-vdW-DF2 too, in cells and meshes of their own, and each method has one cutoff for them and the slab. Atoms count as bonded within 1.22 times the sum of their covalent radii plus 0.1 Å, and hollows of different stacking aren't told apart. Wavenumbers are with the slab held still, so by the reduced mass the stretch of a bond to one of its atoms is too low, by up to about half where that atom is much the lighter.", "search": "The learned potential PET-MAD relaxed 112 starts, which were made by docking it at random sites. It then tried 96 changes to the lowest. Another learned potential relaxed 144 more starts. DFT relaxed 5 of the proposed structures.", "known_errors": ["Against 9 binding energies of H, O and small molecules on Ru, Rh and Ir, derived from measurements, the mean absolute error was 0.33 eV (29% of the mean size) in rev-vdW-DF2, 0.49 (43%) in r²SCAN+rVV10, 0.33 (29%) in optB88-vdW and 0.29 (25%) in RPBE. In rev-vdW-DF2, all of them were too strong. RPBE's error is mostly that of NH₃ and two alkanes, which it binds too weakly or not at all. In rev-vdW-DF2, 7 differences between them of over 0.2 eV (0.61 on average) were 25% off, and 100% had the right sign. So rev-vdW-DF2 missed our pass mark (0.2 eV and 25%, with differences under 50% off and 85% right in sign). Trends between faces are barely tested. No measured case had a halogen, a precursor or a large ligand, or was on Mo or a compound.", "In all 26 whole reactions that were checked against tabulated enthalpies (of metal halides, carbonyls and RuO₄), all four methods put the way from the gaseous precursor to the film too far uphill, by a mean 1.6 to 1.9 eV a molecule (47% to 57% of the mean size). Their spread doesn't show this error, and how it's shared among the steps is unknown.", "A random 75 early fragments were searched again, about three times as hard and from another seed. In rev-vdW-DF2 that found a state over 0.1 eV lower (3% of a mean formation energy) in 6 of them, by at most 0.8 eV. The larger ones among them had had about 50 to 65 starts on PET-MAD, where later ones have 112."], "first_starts_that_became_something_else_on_PET-MAD": {"AlCl3* + Cl*": 69, "AlCl2* + 2 Cl*": 1}, "formation_energy_eV": {"reaction": "Al(solid) + 4 HCl(g) → AlCl4* + 2 H2(g)", "rev-vdW-DF2": -5.56, "r²SCAN+rVV10": -5.86, "optB88-vdW": -6.01, "RPBE": -4.4, "range": "1.61 eV, 30% of their mean size (0.45 eV without RPBE)", "signs": "agree"}, "in_rev-vdW-DF2": {"bonded": "Cl to 1 Al (×2)", "bonds_to_the_slab_Å": {"Cl2–Al(s)": [2.72], "Cl3–Al(s)": [2.42]}, "own_bonds_Å": {"Al1–Cl2": 2.19, "Al1–Cl3": 2.27, "Al1–Cl4": 2.1, "Al1–Cl5": 2.14}, "bader_charge_e": -0.92, "bader_charges_e": {"Al1": 2.38, "Cl2": -0.84, "Cl3": -0.85, "Cl4": -0.79, "Cl5": -0.82}, "work_function_eV": {"clean": 4.6, "with_it": 5.15}, "largest_move_of_a_slab_atom_Å": 0.14, "wavenumbers_cm-1": "24 25 39 46 57 83 104 131 158 165 192 305 374 460 558", "poses_and_their_eV_above_it_on_the_structures_mesh": [["Cl to 1 Al (×2)", 0.0], ["Cl to 1 Cu; Cl to 1 Al", 0.02], ["Cl to 1 Al (×2)", 0.05]], "structure_Å": "Al1 0.00 0.00 3.19; Cl2 -0.11 -2.00 2.30; Cl3 1.85 0.92 2.24; Cl4 0.36 -0.06 5.25; Cl5 -1.67 1.16 2.53; Al(s) -1.54 -2.40 0.02; Al(s) 1.36 1.44 -0.07"}, "doubts": ["Some of these results are doubtful; see the notes after them."], "notes_on_the_results": {"doubts": ["In DFT 1 of its 5 starts didn't stay whole, and the lowest of those became AlCl3* + Cl*, so this minimum may be a high and short-lived one, whose energy is no guide to how strongly the face binds it."]}, "run_times": ["a search for a fragment's poses with the learned potential PET-MAD (77 atoms): 516 s on 16 vCPUs (Intel Xeon).", "relaxations with a learned potential, and not DFT (77 atoms): 12 s on one shared H100.", "rev-vdW-DF2 relaxation of a slab, 6 runs (72 to 77 atoms): 53 to 170 s each on 16 vCPUs (AMD EPYC, Intel Xeon).", "rev-vdW-DF2 single point on a slab, with a search for lower electronic states, 4 runs (72 to 77 atoms): 18 to 633 s each on 16 vCPUs (AMD EPYC, Intel Xeon).", "r²SCAN+rVV10 single point on a slab, with a search for lower electronic states, 2 runs (72 to 77 atoms): 138 to 322 s each on 16 vCPUs (Intel Xeon).", "optB88-vdW single point on a slab, with a search for lower electronic states, 2 runs (72 to 77 atoms): 32 to 55 s each on 16 vCPUs (AMD EPYC, Intel Xeon).", "RPBE single point on a slab, with a search for lower electronic states, 2 runs (72 to 77 atoms): 27 to 56 s each on 16 vCPUs (AMD EPYC, Intel Xeon).", "rev-vdW-DF2 force constants of an adsorbate by finite differences in the DFT code (77 atoms): 672 s on 16 vCPUs (Intel Xeon)."]}